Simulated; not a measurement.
{"formula": "Rb2Nd2HfS6", "space_group": "C2/m", "property": "relaxed structure and formation energy", "method": {"name": "r²SCAN+rVV10", "program": "our DFT code"}, "notes": ["A learned potential took the relaxation's first steps, and DFT finished it. No distortion of lower symmetry was looked for, except any that an order of spins or orbitals brings, so the crystal may be unstable against one.", "The values with spin–orbit coupling rest on a further run, with no atom moved. All the others leave it out.", "The hull is built from a list of measured and predicted phases of these elements, in the same method. Most of those were relaxed by a learned potential and then loosely by DFT, which in a few left the potential's cell as it was.", "A label such as S1 counts that element's sites, in the structure's order.", "Our list of phases has no other structure of this formula, so none was compared.", "Nd is calculated as trivalent, with its 4f electrons held in the core, so their moment and levels are left out. Its PAW file is pslibrary's, regenerated with an added f projector that was set by agreement with VASP.", "Holding 4f in the core leaves false steps in formation energy from one lanthanide to the next. The energy above the hull mostly cancels these steps. A frozen 4f shell overstates the lanthanides' contraction. In our r²SCAN tests against measured cells, insulators' volumes were typically 2% too large with Pr or Nd and 1 to 2% too small with Dy to Tm, against 0.5% too large with Y, La or Lu.", "The gap in r²SCAN+rVV10 is usually too narrow, but the 4f levels that are left out, above all Pr's and Tb's, can really lie inside a wide gap, and make the real one narrower still.", "Its values with spin–orbit coupling are our DFT code's without it, plus the changes that VASP finds in r²SCAN, since our DFT code can't add it with our PAW files that hold 4f electrons in the core."], "values": {"formation_energy_eV_per_atom": -2.032, "energy_above_hull_meV_per_atom": 28, "band_gap_eV": 2.38, "gap_is_direct": false, "least_direct_gap_eV": 2.53, "density_g_per_cm3": 4.27, "volume_Å3_per_atom": 29.38, "magnetic_order_without_4f_moments": "none", "formation_energy_with_spin_orbit_eV_per_atom": -2.026, "band_gap_with_spin_orbit_eV": 2.32, "least_direct_gap_with_spin_orbit_eV": 2.52, "dimensions_of_bonding": 3, "is_polar": false, "nearest_neighbours_Å": {"Hf–S": 2.57, "Nd–S": 2.83, "Rb–S": 3.29}, "neighbours": {"Rb": "6 S (2 at 3.29, 2 at 3.31 and 2 at 3.40 Å)", "Nd": "6 S (4 at 2.83 and 2 at 2.84 Å) [NdS₆ octahedron, angles 79 to 96°]", "Hf": "6 S (2 at 2.57 and 4 at 2.58 Å) [HfS₆ octahedron]", "S1": "1 Hf at 2.57 Å, 2 Nd at 2.83 Å and 2 Rb at 3.29 Å", "S2": "1 Hf at 2.58 Å, 2 Nd at 2.83 and 2.84 Å and 2 Rb at 3.31 and 3.40 Å"}, "shortest_distances_of_other_pairs_Å": {"Rb–Rb": 3.96, "Nd–Nd": 3.98, "Nd–Hf": 3.99}, "lowest_mixture_of_other_formulas": [{"formula": "Nd2HfS5", "space_group": "Pnma", "share_of_atoms": 0.364, "formation_energy_eV_per_atom": -2.233, "structure_is_from": "the Materials Project"}, {"formula": "RbNdS2", "space_group": "R-3m", "share_of_atoms": 0.364, "formation_energy_eV_per_atom": -2.133, "structure_is_from": "the Materials Project"}, {"formula": "Rb2HfS3", "space_group": "Pnma", "share_of_atoms": 0.273, "formation_energy_eV_per_atom": -1.735, "structure_is_from": "Alexandria"}], "energy_above_that_mixture_meV_per_atom": 28}, "structure": {"cell": {"a": 6.99, "b": 11.958, "c": 8.098, "beta": 107.28}, "sites": [["Rb", "4g", 0, 0.1724, 0], ["Nd", "4h", 0, 0.3338, 0.5], ["Hf", "2c", 0, 0, 0.5], ["S", "4i", 0.2371, 0, 0.3106], ["S", "8j", 0.2189, 0.1532, 0.6907]], "relaxed_in": "r²SCAN+rVV10", "before_relaxation": {"source": "a calculated one from the Alexandria database", "space_group": "C2/m", "cell": {"a": 7.039, "b": 12.031, "c": 8.221, "beta": 106.9}, "sites": [["Rb", "4g", 0, 0.1706, 0], ["Nd", "4h", 0, 0.3337, 0.5], ["Hf", "2c", 0, 0, 0.5], ["S", "4i", 0.2385, 0, 0.3138], ["S", "8j", 0.2168, 0.1535, 0.6873]]}}, "notes_on_the_results": {"notes": ["Through its 6 S, Nd shares edges with 3 Nd and 3 Hf. Through its 6 S, Hf shares edges with 6 Nd. That count leaves out Rb.", "The formation energy is relative to bcc Rb, double hcp Nd, hcp Hf and orthorhombic S₈.", "No moments survive from a start with parallel spins.", "The band gap is indirect, from Γ to the zone-boundary point k = (0, 1, 0). The least direct gap lies at the zone-boundary point k = (0, 1, 0). Here k is in the reciprocal axes of the conventional cell.", "In VASP's r²SCAN, the gap with spin–orbit coupling is 2.37 eV, against 2.43 eV without it."], "on_the_method": {"known_error": "On compounds with a large volume per atom in our tests, it missed measured formation enthalpies by 0.06 eV per atom and volumes by 1.7% on average. Its competing phases and elements may have used any of our builds. Put on one zero, their energies agreed within 0.13 meV per atom in nine of ten, but about one magnetic run in fifty ended in another state."}}, "run_times": {"relaxation_and_ground_state": ["The learned potential PET-OMat, first guess at the structure, which DFT may not use (11 atoms): 6 s on 4 vCPUs (AMD EPYC).", "Our DFT code, r²SCAN+rVV10 single point (11 atoms, 30 k-points, spin-polarised): 18 s on 4 vCPUs (Intel Xeon).", "Our DFT code, r²SCAN+rVV10 single point (11 atoms, 135 k-points): 8 s on 16 vCPUs (AMD EPYC).", "Our DFT code, r²SCAN+rVV10 relaxation (11 atoms, 30 k-points, 5 steps): 9 s on 16 vCPUs (Intel Xeon).", "Our DFT code, r²SCAN+rVV10 single point with band energies (11 atoms, 30 k-points, bands at 77 k-points): 9 s on 16 vCPUs (Intel Xeon).", "Our DFT code, r²SCAN+rVV10 single point with band energies (11 atoms, 30 k-points, bands at 10 k-points): 20 s on 4 vCPUs (Intel Xeon)."]}}